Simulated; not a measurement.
{"formula": "WMo3", "space_group": "Fm-3m", "property": "phonon-limited electrical resistivity", "method": {"name": "Harmonic phonons and their coupling to the electrons by linear response in PBEsol, with spin–orbit coupling, and then the Boltzmann equation, whose result our own script scales to the converged plasma energy", "program": "dft", "known_error": "In our tests on 16 heavy metals it gave 0.6 to 1.3 times the measured resistivities, and typically 0.85 times."}, "notes": ["W and Mo are ordered here on sites with like surroundings, over which a real sample may mix them at random. The resistivity is the ordered model's. Scattering by disorder is left out, and can far outweigh the phonons', so the disordered alloy's may be many times higher.", "The mesh of phonons stands for a supercell 13 Å wide. The electrons' smearing of 0.4 eV, with which the phonons were calculated, can hide a weak charge-density wave. For the sums over the Fermi surface, the phonons and their coupling were interpolated onto a much denser mesh.", "The wire is a square one along an edge of the cubic cell, whose walls scatter every electron diffusely. Wires in other directions may differ: in our two tests on cubic metals, they gave up to 7% more in NiAl, and about twice as much in ReO₃.", "In our tests on 19 superconductors, which were without spin–orbit coupling, λ in PBEsol missed the value inferred from experiment by a factor of 1.4 on average.", "It's in PBEsol since the DFT code's linear response in r²SCAN doesn't take spin–orbit coupling."], "caution": "Some of these results are doubtful; see the notes after them.", "values": {"resistivity_300K_microohm_cm": 7.3, "resistivity_rise_300K_percent_per_K": 0.38, "resistivity_77K_microohm_cm": 0.82, "resistivity_of_8nm_wire_along_best_of_three_axes_300K_microohm_cm": 18, "current_weighted_mean_free_path_300K_nm": 12, "drude_lifetime_300K_fs": 12, "electronic_thermal_conductivity_by_wiedemann_franz_300K_W_per_m_K": 100, "plasma_energy_eV": 7.3, "root_mean_square_fermi_speed_1e6_m_per_s": 0.75, "states_of_both_spins_at_fermi_level_per_eV_per_atom": 0.56, "electron_phonon_coupling_lambda": 0.38, "transport_electron_phonon_coupling": 0.36, "phonon_energy_below_which_half_of_the_transport_coupling_lies_meV": 23, "phonon_energy_below_which_half_of_the_resistivity_at_77K_lies_meV": 22}, "structure": {"cell": {"a": 6.311}, "sites": [["W", "4a", 0, 0, 0], ["Mo", "4b", 0.5, 0.5, 0.5], ["Mo", "8c", 0.25, 0.25, 0.25]], "relaxed_in": "r²SCAN", "starting_structure": "a calculated one from the Open Quantum Materials Database"}, "ground_state": {"method": "r²SCAN", "program": "dft", "energy_above_hull_meV_per_atom": 1, "magnetic_order": "none"}, "notes_on_the_results": {"notes": ["The values aren't for the structure given, but for the one to which it relaxes again in PBEsol without spin–orbit coupling, where its volume is 1.8% smaller.", "In μΩ cm, the resistivity is 1207 times the transport coupling, λ_tr, over the square of the plasma energy in eV, times 0.93 for how fully 300 K excites the phonons, and times 0.96 for the rest: the current favours the states that scatter least, and the bands change within kT of the Fermi level. The rise with temperature and the value at 77 K are by Ziman's formula, which at 77 K lay 10 to 80% above the full Boltzmann equation in our tests.", "The mean free path isn't scaled to the converged plasma energy, and its convergence with the mesh for the Fermi surface wasn't checked. With an eighth of the points on the mesh for the Fermi surface, the resistivity comes out 7% lower, and the wire's differs by 1%. That is usually mostly the coarser mesh's own error, and no error bar. The full mesh's density of states is within 3% of the converged one. The phonons' own mesh wasn't refined. The phonons were calculated directly at none of the wavevectors that would double the primitive cell, so an instability there could be missed."]}, "run_times": {"this_property": ["PBEsol single point (4 atoms, 5×5×5 k-mesh): 4 s on 4 vCPUs (AMD EPYC).", "PBEsol relaxation, 2 runs (4 atoms, 5 steps): 6 s (9×9×9 k-mesh) and 10 s (15×15×15 k-mesh) on 4 vCPUs (AMD EPYC).", "PBEsol+SOC DFPT electron–phonon coupling with its ground state, Boltzmann resistivity and Eliashberg equations (4 atoms, 9×9×9 k-mesh, 3×3×3 q-mesh, 22×22×22 fine k- and q-mesh): 27 min on 60 vCPUs (Intel Xeon).", "Together these used 27 vCPU-hours."]}}